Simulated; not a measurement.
{"formula": "Cs2LiMnO4", "space_group": "Cmc2_1", "property": "magnetic ground state among collinear orders", "method": {"name": "r²SCAN+U (U = 1.7 eV on Mn)", "program": "dft", "known_error": "On oxides and halides with a U in our tests, it told rightly whether a magnet has a net moment or is an antiferromagnet in 158 of 184, missed measured ordered moments by 0.3 μB on average, and gave an order to 10 of 11 that really have none. Its competing phases and elements may have used one too. Put on one zero, their energies agreed within 0.13 meV per atom in nine of ten, but about one magnetic run in fifty ended in another state."}, "notes": ["The moments are spins alone, and a site's is that within a sphere whose radius is about 0.4 of its atom's shortest bond.", "A label such as O1 counts that element's sites, in the structure's order.", "In our tests on oxides, the gap in r²SCAN with a U missed measured ones by 0.5 eV on average, and was about as often too wide as too narrow."], "caution": "Some of these results are doubtful; see the notes after them.", "values": {"magnetic_order": "antiferromagnetic", "kind_of_order_is_decided_in_this_method": false, "net_moment_μB_per_formula_unit": 0.0, "site_moments_μB": {"Mn": [1.54, -1.54], "O1": [0.04, -0.04], "O2": [0.04, -0.04]}, "list_of_orders": [{"order": "the ground state's order (spins opposed in all of the Mn–Mn pairs at 5.22 Å and all at 6.31 Å)", "energy_meV_per_magnetic_atom": -0.3}, {"order": "spins opposed in all of the Mn–Mn pairs at 5.22 Å and none at 6.31 Å", "energy_meV_per_magnetic_atom": -0.3}, {"order": "spins opposed in half of the Mn–Mn pairs at 5.22 Å and all at 6.31 Å", "energy_meV_per_magnetic_atom": -0.1}, {"order": "spins opposed in half of the Mn–Mn pairs at 5.22 Å and none at 6.31 Å", "energy_meV_per_magnetic_atom": -0.1}, {"order": "parallel spins", "energy_meV_per_magnetic_atom": 0}]}, "structure": {"cell": {"a": 5.985, "b": 12.121, "c": 8.179}, "sites": [["Cs", "4a", 0, 0.0707, 0], ["Cs", "4a", 0, 0.3934, 0.1406], ["Li", "4a", 0, 0.2079, 0.4192], ["Mn", "4a", 0, 0.3017, 0.7005], ["O", "4a", 0, 0.1647, 0.6525], ["O", "4a", 0, 0.3611, 0.5121], ["O", "8b", 0.2339, 0.3366, 0.8036]], "relaxed_in": "r²SCAN+U (U = 1.7 eV on Mn)", "starting_structure": "a calculated one from the Materials Project"}, "ground_state": {"method": "r²SCAN+U", "program": "dft", "energy_above_hull_meV_per_atom": 0}, "notes_on_the_results": {"notes": ["By their coarse meshes of k-points, the list's energies can be several meV off.", "The lowest orders that were compared lie within 1 meV per magnetic atom of each other, so in this method the crystal would order only below about 10 K, if at all, unless other pairs of spins couple more strongly.", "The magnetic order is undecided, since the lowest states are too close to rank with confidence. One of them has a net moment of 2.0 μB per formula unit, and the values are for another. Spins are opposed in all of the Mn–Mn pairs at 5.22 Å and in none at 5.98 Å. The spins form alternating (001) layers, 4.1 Å apart.", "This is the lowest state found from ten collinear starts. The list's distances and energies, per Mn, are from rougher runs with fewer k-points, on the structure relaxed from parallel spins. With the full k-points, and relaxed only where that promised a gain, this state lies 0.3 meV per Mn below parallel spins. Relaxing this order promised next to no gain, so its structure is the one to which the parallel start relaxed. The gap depends on the order: in r²SCAN+U and on the same k-points, another state, with a net moment of 2.0 μB per formula unit, has a gap that is 0.06 eV narrower. In the rougher runs, an opposed order at 0.0 meV per Mn has a gap in r²SCAN+U that is 0.17 eV wider than parallel spins'. The list leaves out further states, from 0.0 up.", "The electrons with a U may settle in several states, and this is the lowest that a search found in this cell."]}}